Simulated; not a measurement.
{"reaction": "[YPh3]2 → 2 YPh3", "what": "Splitting the dimer of triphenylyttrium, in the gas", "ligands": {"Ph": "phenyl"}, "about": "Each species is calculated as one uncharged molecule in vacuum, in its lowest form found, whatever its form in a real solid, liquid or vapour. Molecules are chosen to fill series, and some have never been made.", "series": ["Splitting the dimer of MPh3, in the gas", "Splitting the dimer of YZ3, in the gas"], "method": {"program": "The DFT code, in Gaussian basis sets, with all electrons and scalar relativity (X2C).", "structures": "Shapes, conformers and spins were searched with the learned potential OrbMol-v2. The lowest few of each spin were then relaxed in PBE0-D3(BJ), which also gave the harmonic vibrations. That used x2c-TZVPPall on C and H, and the energies' basis on other atoms.", "energies": "Single points on those structures, each with a search for lower electronic states, in x2c-TZVPPall (quadruple zeta from K on) with added diffuse functions, and with no counterpoise correction. Open shells are unrestricted, and so is a singlet where that lowers it. Each species has the spin that is lowest in ωB97M-V, which is the main method. ωB97M(2) is a double hybrid.", "thermal_terms": "An ideal gas at 1 bar, of rigid rotors with PBE0-D3(BJ)'s unscaled harmonic vibrations. The entropy of modes under about 100 cm⁻¹ is damped by Grimme's formula. Only one conformer counts, so entropies and free energies of floppy molecules are rough. All the methods share these terms, and the spin–orbit shift.", "charges_and_bond_orders": "Intrinsic charges and spin populations come from the DFT code's own form of intrinsic atomic orbitals, and bond orders are Wiberg–Mayer indices in similar orbitals.", "spin_orbit_coupling": "Its shift is that of self-consistent two-component PBE0, in a triple-zeta basis with spin–orbit core potentials on heavy atoms. A light degenerate radical has its first-order lowering instead, and a free F, Cl or Br atom has its hydride's shift plus that lowering (an atom's from the DFT code's built-in PBE atom)."}, "check_against_measurements": "This reaction counts as unchecked, as the check had too few cases like it. On 20 measured enthalpies of splitting dimers (halides of Li, Na, K, Al, Ga, In, Sn and Fe, and Al2Me6), ωB97M-V is off by a mean of 5 kJ/mol (3.1%), and passes the marks that were set beforehand.", "check_of_the_search": "Of 139 random reactions that were searched again, with 2.5 times the effort and other random starts, 0 of 263 species and 2 of 32 saddles came out over 4 kJ/mol lower. The largest fall in a barrier was 41 kJ/mol (13%). The reaction enthalpies moved by a mean of 0.1 kJ/mol (0.04%). That leaves out 1 whose repeat hadn't ended.", "products_less_reactants": {"enthalpy_at_298_K_kJ_per_mol": {"ωB97M-V": 311.8, "PBE0-D3(BJ)": 288.8, "r²SCAN-D4": 285.6, "ωB97M(2)": 318.5}, "agreement": "The 4 values agree on its sign. They span 33 kJ/mol, or 11% of ωB97M-V's.", "its_parts_kJ_per_mol": {"ωB97M-V electronic energy": 321.3, "spin–orbit shift": 0.0, "PBE0-D3(BJ) zero-point energy": -8.3, "heating to 298 K": -1.3}, "PBE0-D3(BJ)_entropy_at_298_K_J_per_mol_K": 231, "ωB97M-V_Gibbs_energy_at_1_bar_kJ_per_mol": {"298 K": 243, "500 K": 194, "700 K": 146}, "D3(BJ)_dispersion's_part_of_PBE0's_value_kJ_per_mol": 59.2}, "ceilings_on_the_rate": {"method": "A rough ceiling, as no path was searched: the equilibrium constant, times the rate at which the two products would rejoin if every collision of hard spheres 5 Å across did so, and at most kT/h. A barrier to rejoining, a change of spin or the need to line up makes the real rate lower, perhaps by powers of ten. It's the forward rate alone, in the high-pressure limit, so a small molecule at a reactor's pressure can be far slower, and a surface far faster. The rates aren't checked against measurements, and an error of 10 kJ/mol changes one 8-fold at 300 °C. The methods share their entropies, whose error can be tenfold too, and isn't in the spread.", "200 °C": {"log10_of_the_rate_per_s": {"ωB97M-V": -13.0, "PBE0-D3(BJ)": -10.4, "r²SCAN-D4": -10.1, "ωB97M(2)": -13.7}, "spread_across_methods_in_powers_of_ten": 3.6, "in_ωB97M-V": {"set_by": "the products' parting", "ΔH_kJ_per_mol": 309, "log10_of_the_prefactor_of_exp(−ΔH/RT)_per_s": 21.2}}, "300 °C": {"log10_of_the_rate_per_s": {"ωB97M-V": -6.9, "PBE0-D3(BJ)": -4.8, "r²SCAN-D4": -4.6, "ωB97M(2)": -7.6}, "spread_across_methods_in_powers_of_ten": 3.0, "in_ωB97M-V": {"set_by": "the products' parting", "ΔH_kJ_per_mol": 308, "log10_of_the_prefactor_of_exp(−ΔH/RT)_per_s": 21.1}}, "400 °C": {"log10_of_the_rate_per_s": {"ωB97M-V": -2.7, "PBE0-D3(BJ)": -0.9, "r²SCAN-D4": -0.7, "ωB97M(2)": -3.2}, "spread_across_methods_in_powers_of_ten": 2.6, "in_ωB97M-V": {"set_by": "the products' parting", "ΔH_kJ_per_mol": 306, "log10_of_the_prefactor_of_exp(−ΔH/RT)_per_s": 21.0}}}, "species": [{"species": "[YPh3]2", "name": "triphenylyttrium dimer", "formula": "C36H30Y2", "spin": "singlet", "starts_relaxed": {"by the learned potential": 92, "by DFT, until clearly higher": 3}, "in_PBE0-D3(BJ)": {"bonds_to_the_centre": [{"ligand": "Ph", "count": 2, "distances_Å": {"Y–C": 2.309}, "bond_order": 0.74, "relaxed_force_constant_N_per_m": 152, "ligand's_intrinsic_charge_e": -0.4}, {"ligand": "Ph", "count": 2, "distances_Å": {"Y–C": 2.368}, "bond_order": 0.71, "relaxed_force_constant_N_per_m": 137, "ligand's_intrinsic_charge_e": -0.47}, {"ligand": "Ph", "count": 1, "binds": "bridging", "distances_Å": {"Y–C": [2.456, 2.756]}, "sum_of_those_bonds'_orders": 0.7, "ligand's_intrinsic_charge_e": -0.28}, {"ligand": "Ph", "count": 1, "binds": "bridging", "distances_Å": {"Y–C": [2.457, 2.776]}, "sum_of_those_bonds'_orders": 0.7, "ligand's_intrinsic_charge_e": -0.28}], "angles_degrees": {"C–Y–C": [75, 103, 110, 114, 116, 129]}, "distance_between_the_centres_Å": 4.108, "bond_order_between_the_centres": 0.0, "centre's_charge_e": {"intrinsic": 1.14, "Bader": 2.0}, "dipole_moment_D": 1.5, "highest_filled_level_eV": -6.31, "orbital_gap_eV": 4.32, "zero_point_energy_kJ_per_mol": 1414.1, "entropy_at_298_K_J_per_mol_K": 936, "strongest_harmonic_infrared_bands_[cm⁻¹,km/mol]": [[240, 118], [271, 91], [717, 189], [766, 118], [3202, 144]], "atoms_Å": "Y 0.000 0.000 0.000; C -0.528 0.715 3.459; C -0.742 1.785 4.313; C -0.605 3.090 3.849; C -0.255 3.319 2.530; C -0.049 2.227 1.691; C -0.176 0.902 2.119; H -0.652 -0.292 3.852; H -1.020 1.611 5.347; H -0.774 3.925 4.519; H -0.142 4.332 2.159; H 0.236 2.459 0.652; C 1.700 0.608 -2.672; C 2.665 1.039 -3.575; C 3.826 1.633 -3.103; C 4.007 1.791 -1.736; C 3.028 1.357 -0.851; C 1.842 0.750 -1.285; H 0.802 0.141 -3.085; H 2.515 0.913 -4.642; H 4.587 1.971 -3.797; H 4.912 2.257 -1.362; H 3.201 1.505 0.213; C -0.387 -2.493 -1.148; C 0.987 -2.520 -0.910; C 1.462 -2.454 0.399; C 0.553 -2.410 1.454; C -0.818 -2.388 1.190; C -1.346 -2.402 -0.117; H -0.716 -2.511 -2.184; H 1.689 -2.547 -1.735; H 2.527 -2.424 0.589; H 0.912 -2.354 2.474; H -1.494 -2.314 2.037; Y -3.681 -1.750 -0.509; C -4.035 -1.069 2.685; C -4.493 -1.104 3.996; C -5.637 -1.825 4.306; C -6.310 -2.504 3.300; C -5.833 -2.463 1.995; C -4.681 -1.746 1.639; H -3.138 -0.482 2.488; H -3.961 -0.565 4.773; H -6.004 -1.856 5.325; H -7.205 -3.070 3.535; H -6.383 -3.014 1.235; C -5.421 -3.381 -3.204; C -5.842 -4.646 -3.582; C -5.601 -5.742 -2.758; C -4.937 -5.566 -1.557; C -4.523 -4.284 -1.203; C -4.745 -3.158 -2.000; H -5.629 -2.549 -3.872; H -6.364 -4.789 -4.522; H -5.934 -6.729 -3.056; H -4.746 -6.411 -0.905; H -4.004 -4.201 -0.233; C -2.645 0.146 -2.267; C -3.994 0.152 -2.624; C -4.953 0.548 -1.692; C -4.545 0.975 -0.431; C -3.187 0.970 -0.104; C -2.182 0.536 -0.993; H -1.935 -0.209 -3.010; H -4.303 -0.185 -3.605; H -6.005 0.511 -1.945; H -5.280 1.275 0.306; H -2.911 1.283 0.899"}}, {"species": "YPh3", "name": "triphenylyttrium", "formula": "C18H15Y", "spin": "singlet", "starts_relaxed": {"by the learned potential": 32, "by DFT, until clearly higher": 2}, "in_PBE0-D3(BJ)": {"bonds_to_the_centre": [{"ligand": "Ph", "count": 3, "distances_Å": {"Y–C": 2.309}, "bond_order": 0.72, "relaxed_force_constant_N_per_m": 166, "ligand's_intrinsic_charge_e": -0.4}], "angles_degrees": {"C–Y–C": [119, 120, 121]}, "centre's_charge_e": {"intrinsic": 1.22, "Bader": 2.03}, "dipole_moment_D": 0.36, "highest_filled_level_eV": -6.58, "orbital_gap_eV": 5.01, "zero_point_energy_kJ_per_mol": 702.9, "entropy_at_298_K_J_per_mol_K": 584, "strongest_harmonic_infrared_bands_[cm⁻¹,km/mol]": [[287, 176], [720, 182], [1319, 65], [3189, 81], [3206, 84]], "atoms_Å": "Y 0.000 0.000 0.000; C -2.843 -2.162 0.421; C -3.332 -3.349 -0.100; C -2.546 -4.121 -0.953; C -1.269 -3.703 -1.277; C -0.798 -2.510 -0.732; C -1.555 -1.702 0.124; H -3.487 -1.581 1.075; H -4.334 -3.680 0.149; H -2.936 -5.046 -1.361; H -0.645 -4.298 -1.934; H 0.244 -2.249 -0.990; C -0.522 3.504 -0.662; C -1.207 4.561 -0.086; C -2.083 4.341 0.974; C -2.276 3.059 1.452; C -1.581 2.013 0.848; C -0.688 2.189 -0.213; H 0.161 3.714 -1.481; H -1.059 5.570 -0.455; H -2.612 5.173 1.422; H -2.961 2.873 2.271; H -1.812 1.002 1.238; C 2.513 0.261 -1.025; C 3.737 0.241 -1.690; C 4.763 -0.522 -1.164; C 4.555 -1.249 0.005; C 3.325 -1.220 0.641; C 2.259 -0.461 0.145; H 1.743 0.926 -1.460; H 3.888 0.819 -2.595; H 5.727 -0.551 -1.659; H 5.364 -1.845 0.413; H 3.195 -1.808 1.545"}}], "notes_on_the_results": {"remarks": ["The dimer is bridged by 2 Ph."]}, "run_times": ["search over shapes, conformers and spins, with the learned potential OrbMol-v2, 2 runs (34 to 68 atoms): 363 to 1,754 s each on 4 vCPUs (AMD EPYC).", "PBE0-D3(BJ) relaxations and vibrations, in the DFT code (68 atoms): 241 s on one H200.", "single points in four functionals, with PBE0's charges and bond orders, in the DFT code (68 atoms): 69 s on one H200.", "PBE0-D3(BJ) relaxations and vibrations, in the DFT code (34 atoms): 840 s on 16 vCPUs (AMD EPYC).", "single points in four functionals, with PBE0's charges and bond orders, in the DFT code (34 atoms): 362 s on 16 vCPUs (AMD EPYC).", "PBE0 single points without and with spin–orbit coupling, in the DFT code (68 atoms): 139 s on 32 vCPUs (Intel Xeon).", "PBE0 single points without and with spin–orbit coupling, in the DFT code (34 atoms): 43 s on 16 vCPUs (AMD EPYC)."]}